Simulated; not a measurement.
{"formula": "TeSe3O", "space_group": "P1", "property": "phonon spectrum", "method": {"name": "harmonic phonons by finite displacements in r²SCAN+rVV10", "program": "The DFT code for the forces and phonopy 4.13 for the interpolation, with our own scripts for the force constants and sums", "known_error": "In our tests of r²SCAN on insulators without moments, the highest optical frequency at Γ, without any longitudinal shift, was typically 1.3% from the measured one (91 crystals) and the entropy at 298 K 1.2% (62), with nine in ten within about 6 and 4%, but one soft polar mode was 30% too low."}, "notes": ["The force constants are from frozen waves at 8 distinct wavevectors, on a superlattice that is at least 8 Å across.", "The LO–TO splitting is from Born charges and ε∞ found by perturbation theory with r²SCAN.", "The optical frequencies at Γ are without the shift of the longitudinal modes.", "The sums over the modes are given whether or not the crystal survives to each temperature, and leave out anharmonicity and thermal expansion.", "An instability between the calculated wavevectors could be missed, as could a weak one to a uniform strain.", "The Debye temperature is that of a Debye spectrum with the same mean frequency, and can lie far from the usual one, which rests on the sound waves.", "The dispersion's lines are in the reciprocal axes of the conventional cell, and run from Γ up to the wave that doubles the primitive cell. A point with * is interpolated, which is least sure for the lowest branches, and can make a real mode imaginary. At ζ = 0 the longitudinal modes have their shift for that direction. On a superlattice under 10 Å across, a low mode with * can be off by half or more, as one was in our test of HfVGe. Here the interpolation may well make the lowest modes too soft.", "A negative frequency is an imaginary one.", "Wavevectors q are in the reciprocal axes of the conventional cell.", "The values leave out spin–orbit coupling.", "The remaining notes are on the crystal's structure and ground state.", "The gap in r²SCAN+rVV10 is typically 20 to 30% too narrow, by our tests.", "With spin–orbit coupling a gap in r²SCAN+rVV10 is usually too narrow, so it needn't be nearer the real one than the gap without."], "caution": "Some of these results are doubtful; see the notes after them.", "structure": {"cell": {"a": 4.292, "b": 6.213, "c": 9.954, "alpha": 101.27, "beta": 98.02, "gamma": 95.71}, "sites": [["Te", "1a", 0, 0, 0], ["Te", "1a", 0.3267, 0.5529, 0.8576], ["Se", "1a", 0.1193, 0.5622, 0.3597], ["Se", "1a", 0.2708, 0.9002, 0.7171], ["Se", "1a", 0.2645, 0.2219, 0.4055], ["Se", "1a", 0.4219, 0.3339, 0.0748], ["Se", "1a", 0.8498, 0.7148, 0.5411], ["Se", "1a", 0.8767, 0.9728, 0.251], ["O", "1a", 0.3326, 0.8015, 0.0154], ["O", "1a", 0.7718, 0.6078, 0.887]], "relaxed_in": "r²SCAN+rVV10", "starting_structure": "a calculated one from the Alexandria database"}, "values": {"has_imaginary_modes": null, "highest_frequency_cm-1": 725, "optical_frequencies_at_gamma_cm-1": [39, 49, 57, 65, 67, 81, 89, 93, 98, 109, 128, 136, 148, 154, 167, 179, 196, 224, 228, 237, 243, 257, 269, 286, 481, 566, 641], "highest_longitudinal_frequency_at_gamma_cm-1": 659, "frequencies_at_zone_boundary_cm-1": {"q = (1/2, 0, 1/2)": [3, 39, 47, 52, 54, 64, 69, 73, 81, 84, 96, 103, 118, 133, 140, 144, 161, 166, 177, 185, 224, 227, 237, 244, 251, 268, 278, 497, 576, 724], "q = (1/2, 0, 0)": [11, 38, 41, 49, 55, 68, 71, 74, 78, 85, 101, 104, 116, 132, 140, 144, 161, 166, 174, 186, 225, 227, 237, 241, 251, 268, 279, 497, 576, 725], "q = (0, 0, 1/2)": [18, 26, 28, 34, 36, 48, 66, 68, 87, 89, 93, 100, 106, 125, 137, 149, 155, 170, 186, 197, 223, 231, 238, 251, 257, 270, 286, 483, 569, 641], "q = (0, 1/2, 1/2)": [19, 24, 40, 47, 59, 63, 72, 75, 81, 91, 94, 104, 108, 127, 135, 152, 161, 169, 179, 202, 220, 233, 238, 251, 258, 274, 305, 479, 576, 651], "q = (0, 1/2, 0)": [31, 38, 41, 41, 53, 55, 67, 74, 83, 95, 96, 104, 111, 124, 134, 149, 161, 166, 183, 204, 219, 233, 238, 251, 258, 274, 303, 480, 576, 651], "q = (1/2, 1/2, 0)": [33, 44, 50, 52, 58, 62, 70, 73, 82, 90, 102, 109, 117, 134, 138, 149, 158, 168, 187, 190, 193, 222, 234, 248, 252, 272, 286, 492, 585, 720], "q = (1/2, 1/2, 1/2)": [34, 42, 46, 49, 56, 62, 73, 76, 86, 90, 102, 105, 116, 132, 142, 146, 160, 167, 187, 190, 193, 223, 234, 248, 252, 271, 286, 492, 586, 720]}, "dispersion_cm-1": {"(ζ, 0, 0)": {"ζ = 0": [0, 0, 0, 39, 49, 57, 65, 67, 83, 90, 94, 98, 112, 130, 137, 148, 154, 167, 179, 202, 224, 233, 237, 244, 261, 270, 288, 498, 583, 658], "ζ = 1/4*": [-12, 21, 33, 45, 54, 62, 70, 73, 82, 86, 96, 107, 118, 130, 136, 149, 156, 163, 181, 197, 219, 226, 238, 247, 253, 269, 283, 498, 579, 693], "ζ = 1/2": [11, 38, 41, 49, 55, 68, 71, 74, 78, 85, 101, 104, 116, 132, 140, 144, 161, 166, 174, 186, 225, 227, 237, 241, 251, 268, 279, 497, 576, 725]}, "(0, ζ, 0)": {"ζ = 0": [0, 0, 0, 39, 53, 61, 67, 71, 81, 93, 94, 105, 112, 128, 137, 148, 158, 171, 179, 213, 224, 229, 238, 245, 257, 270, 298, 481, 575, 647], "ζ = 1/4*": [19, 23, 32, 49, 52, 59, 65, 68, 82, 93, 96, 104, 112, 126, 137, 149, 159, 168, 182, 208, 222, 232, 236, 248, 257, 272, 301, 481, 576, 649], "ζ = 1/2": [31, 38, 41, 41, 53, 55, 67, 74, 83, 95, 96, 104, 111, 124, 134, 149, 161, 166, 183, 204, 219, 233, 238, 251, 258, 274, 303, 480, 576, 651]}, "(0, 0, ζ)": {"ζ = 0": [0, 0, 0, 39, 49, 57, 65, 67, 81, 89, 93, 99, 110, 128, 138, 148, 155, 169, 186, 197, 224, 231, 237, 251, 257, 270, 286, 483, 569, 641], "ζ = 1/4*": [11, 16, 18, 37, 44, 52, 66, 68, 83, 89, 94, 99, 108, 127, 137, 148, 155, 169, 186, 197, 223, 231, 238, 251, 257, 270, 286, 483, 569, 641], "ζ = 1/2": [18, 26, 28, 34, 36, 48, 66, 68, 87, 89, 93, 100, 106, 125, 137, 149, 155, 170, 186, 197, 223, 231, 238, 251, 257, 270, 286, 483, 569, 641]}}, "density_of_states": {"bin_width_cm-1": 40, "percent_of_modes": [8, 19, 16, 13, 10, 10, 10, 3, 0, 0, 0, 0, 3, 0, 3, 0, 1, 2, 0]}, "mean_frequency_cm-1": 183, "mean_frequency_by_element_cm-1": {"Te": 138, "Se": 132, "O": 384}, "debye_temperature_of_the_mean_frequency_K": 352, "widest_gap_cm-1": 174, "branch_groups": [{"branches": 25, "range_cm-1": [0, 261], "kinetic_energy_percent": {"Se": 67, "Te": 23}}, {"branches": 2, "range_cm-1": [268, 305], "kinetic_energy_percent": {"Se": 57, "O": 38}}, {"branches": 1, "range_cm-1": [479, 500], "kinetic_energy_percent": {"O": 89, "Te": 11}}, {"branches": 1, "range_cm-1": [566, 595], "kinetic_energy_percent": {"O": 94}}, {"branches": 1, "range_cm-1": [641, 725], "kinetic_energy_percent": {"O": 93}}], "zero_point_energy_meV_per_atom": 34.1, "vibrational_free_energy_meV_per_atom": {"50 K": 33, "100 K": 27, "200 K": 3, "298 K": -31, "600 K": -176, "1000 K": -428}, "vibrational_entropy_J_per_K_mol_atoms": {"50 K": 6.9, "100 K": 15.7, "200 K": 28.7, "298 K": 37.4, "600 K": 54.0, "1000 K": 66.5}, "isochoric_heat_capacity_J_per_K_mol_atoms": {"50 K": 9.4, "100 K": 16.0, "200 K": 21.0, "298 K": 22.7, "600 K": 24.3, "1000 K": 24.7}, "isochoric_specific_heat_at_298_K_J_per_g_K": 0.299, "mean_on_site_force_constant_N_per_m": {"Te": 236, "Se": 109, "O": 177}, "rms_displacement_along_one_axis_at_298_K_Å": null, "rms_displacement_along_one_axis_at_0_K_Å": null, "rms_displacement_by_axis_at_298_K_Å": null}, "ground_state": {"method": "r²SCAN+rVV10", "program": "dft", "energy_above_hull_meV_per_atom": 111, "magnetic_order": "none"}, "notes_on_the_results": {"notes": ["No mode is imaginary at the wavevectors that were calculated. Between them the interpolation dips to 14i cm⁻¹ in a few modes, which is probably its own error. Calculated directly at q = (1/5, 0, 0), where it gave 13i, the lowest mode is 18 cm⁻¹.", "The mode of 3 cm⁻¹ at q = (1/2, 0, 1/2) is within the calculation's noise of zero, and so might be imaginary.", "The zone's boundary is listed only where a wave doubles the cell. The softest mode there has 71% of its kinetic energy on Te and 20% on Se. O moves furthest.", "The displacements are unsettled and may be far off, and the sums at 50 to 200 K are less sure than the rest, since they rest on the longest waves, which the interpolation makes too soft."]}, "run_times": {"this_property": ["r²SCAN+rVV10 single point, 288 runs: from 19 s (10 atoms, 128 k-points) to 8.6 min (50 atoms, 24 k-points) on 4 vCPUs, summing to 8.5 h.", "r²SCAN+rVV10 single point, 23 runs: from 8 s (10 atoms, 128 k-points) to 1.9 min (20 atoms, 64 k-points) on 16 vCPUs, summing to 12 min.", "r²SCAN DFPT permittivity and Born charges with their ground state (10 atoms, 80 k-points, further k-points of its own for the field's response): 6 s on one H100 GPU.", "phonopy, phonon spectrum and thermal properties from given force constants (10 atoms): 5 s on 4 vCPUs (AMD EPYC).", "phonopy, phonon density of states from given force constants (10 atoms): 3 s on 4 vCPUs (AMD EPYC).", "phonopy, phonon dispersion from given force constants (10 atoms): 1 s on 4 vCPUs (Intel Xeon).", "Together these used 37 vCPU-hours and 6 s of an H100."]}}